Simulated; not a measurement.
{"film": "amorphous In–Ga–Zn oxide (In:Ga:Zn = 1:4:1)", "defect": "one added H", "method": "Plane-wave PAW DFT in VASP 6.6.1, with the potentials In_d, Ga_d_GW, Zn, O and H, at 450 eV, in a periodic amorphous cell of about 72 metal atoms, made self-consistent at the one k-point (¼, ¼, ¼). Each run begins with a rough one in PBEsol, which in a charged cell gives a BRMIX warning, as it starts from neutral atoms. Every run is a single point at a structure that r²SCAN relaxed in our DFT code, in a cell that a learned potential had quenched. A defect's structure is a minimum from a search about one site. It needn't be the lowest there, nor its charge the stable one. The cell has one defect for about 100 O, and a uniform background cancels any charge. Its O are matched to the perfect film's by the least movement, which also names any vacant site, and a distance from the defect is from the nearest of that site and its H. r²SCAN and LAK are meta-GGAs, and HSE06 is a screened hybrid. A quadrupole coupling, as NMR sees it, is C_Q = eQV_zz/h, where V_zz is the largest principal value in size of the electric field gradient at the nucleus, with the atoms at rest and no spin. η is that tensor's asymmetry, from 0 to 1, and near 1 the sign of C_Q means little. Q is 2.85783 for ²H, −25.58 for ¹⁷O, 772 for ¹¹⁵In, 107 for ⁷¹Ga and 122 for ⁶⁷Zn, in mb (Pyykkö, Mol. Phys. 116, 1328, 2018), the last good to 8%. The cores are frozen, so their polarisation is left out. The atoms described are any H, any hydroxyl's O, the nearest metal to any H on metal and, where electrons are trapped, the nearby metal or pair of metals whose spheres gain most s electrons in r²SCAN. Beside an H, those must also match the metals that hold the electrons in our DFT code. If that leaves no O or no metal, the most changed one is added, which is that within 4 Å whose 1s level the defect moves most, up or down. In, Ga and Zn count as bonded to O within 2.65, 2.35 and 2.5 Å, and to H within 2.45, 2.2 and 2.25, and H to O within 1.3.", "film's_making": "The film is modelled by 8 cubic, periodic and stoichiometric cells of 174 atoms, with no surface and no hydrogen of their own. A learned potential cooled each from a melt, at 10 K/ps from 1,900 to 700 K, at no pressure. r²SCAN relaxed the cells to zero pressure, though a cube keeps a shear stress of about 1 GPa, and aged them: it put a vacancy (neutral, and +2) or a proton at each O, or a hydride beside each metal atom, relaxed, undid that and relaxed again, and kept any form that was over 0.04 eV lower with no O–O or metal–metal bond. A wider search can still find lower ones. A sputtered or ALD film isn't made so, and its structure may differ.", "known_errors": "Against PySCF's r²SCAN with all electrons in 11 small molecules, the gradients at In, Ga and Zn were on average 10 to 12% too small with the usual potentials, and 2 to 4% with semicore ones, which free the next s and p shells. With either they were about 4% too small at O, and 3% too large at H. In four cells of amorphous InGaZnO₄, semicore potentials raised In's by 10%, Ga's by 9% and Zn's by 4%. No value here is corrected for that. In five defects' cells with the usual potentials, a cutoff of 600 eV or four k-points moved an element's in r²SCAN by under 1% on average. No larger cell was tried, and no second code has repeated a film.", "lab_check": "Against seven measured couplings of Zn, Ga and O in crystalline oxides and hydroxides, r²SCAN's median miss was 20%, which misses our bar of 15%, LAK's 20% and HSE06's 18%. r²SCAN's were 20 to 26% too small at three Ga, 43% at the one Zn, and up to 17% too large at three O. With semicore potentials, which we tried afterwards, its median miss was 18%. We found none at In or H, or in a film.", "series": "Quadrupole couplings: added H atoms in amorphous In–Ga–Zn oxide (In:Ga:Zn = 1:4:1)", "cell": {"name": "cell 7, site 89", "atoms_with_no_defect": "In12 Ga48 Zn12 O102", "side_Å": 12.89, "film's_density_g/cm³": 5.53}, "charge": "−1", "hydrogen_is": "H on metal", "atoms_within_4_Å_of_the_defect_or_described_below,_by_their_numbers_in_this_cell,_xyz_in_Å": "H 174: 0.00 0.00 0.00; Ga 30: -0.29 1.52 -0.51; Ga 25: 0.53 -1.56 -0.02; O 89: 1.19 1.00 -1.75; O 104: -1.39 1.41 1.37; O 132: 2.28 -0.68 0.37; O 150: -1.29 -1.92 -0.70; O 75: -0.26 -1.67 1.75; Ga 51: -0.68 0.01 2.38; O 97: -2.15 0.79 -1.09; O 106: 1.05 2.34 0.68; Ga 54: 2.91 0.42 -1.02; O 86: 1.06 -2.55 -1.62; O 94: 0.92 0.78 2.99; Ga 41: -3.17 0.66 0.46; Ga 17: -1.96 -2.42 1.10; Zn 70: -2.10 -0.60 -2.53; O 112: -2.93 -0.79 1.58; In 3: 2.59 1.24 1.87; O 111: -0.95 3.19 -1.23; O 140: 1.64 -3.16 0.85; Zn 61: 1.10 -1.43 -3.25; In 6: -0.25 3.04 2.22; Ga 31: -0.79 -3.18 -2.01; Ga 42: 2.90 -1.96 1.72", "about_this_form": ["This form came from a search for H on metal, which usually isn't the lowest at this charge: in r²SCAN a hydroxyl beside a metal–metal bond is often lower.", "The film doesn't go back once this defect is undone, so its changes include a lasting rearrangement."], "nuclei": [{"nucleus": "²H of atom 174", "is": "an H on metal", "neighbours_(and_how_many_O_each_metal_has)": "Ga at 1.63 Å (5 O), Ga at 1.65 Å (5 O); nearest O at 2.34 and 2.41 Å", "C_Q_MHz": {"r²SCAN": 0.116, "LAK": 0.119, "HSE06": 0.119}, "η": {"r²SCAN": 0.11, "LAK": 0.1, "HSE06": 0.11}}, {"nucleus": "¹⁷O of atom 140", "is": "the most changed O within 4 Å", "neighbours_(and_how_many_O_each_metal_has)": "Ga at 1.90 Å (4 O), Ga at 1.94 Å (5 O), Ga at 2.06 Å (5 O), Ga at 2.13 Å (5 O)", "from_the_defect_Å": 3.66, "in_the_perfect_film": "Ga at 1.85 Å (4 O), Ga at 1.88 Å (5 O), Ga at 1.97 Å (5 O)", "moved_from_there_Å": 0.14, "in_the_perfect_film_in_r²SCAN": {"C_Q_MHz": 6.26, "η": 0.25}, "C_Q_MHz": {"r²SCAN": 3.33, "LAK": 3.22, "HSE06": 3.38}, "η": {"r²SCAN": 0.62, "LAK": 0.61, "HSE06": 0.65}}, {"nucleus": "⁷¹Ga of atom 30", "is": "the nearest metal to an H on metal", "neighbours": "O at 1.93, 1.98, 2.00, 2.08 and 2.18 Å; H at 1.63 Å; nearest metal In at 3.12 Å", "from_the_defect_Å": 1.63, "in_the_perfect_film": "O at 1.85, 1.88, 1.95, 2.03 and 2.06 Å; nearest metal Ga at 3.00 Å", "moved_from_there_Å": 0.25, "in_the_perfect_film_in_r²SCAN": {"C_Q_MHz": -15.5, "η": 0.49}, "C_Q_MHz": {"r²SCAN": -17.6, "LAK": -17.9, "HSE06": -18.0}, "η": {"r²SCAN": 0.62, "LAK": 0.62, "HSE06": 0.62}}], "other_atoms_within_4_Å": {"columns": "the atom (and its neighbours), its distance from the defect in Å, C_Q in MHz in the perfect film in r²SCAN, the same here in r²SCAN, LAK and HSE06, and η here in r²SCAN", "rows": ["Ga 25 (5 O and 1 H, was 5 O) 1.65 7.9 11.8 11.9 12.2 0.71", "O 89 (Ga3, was Ga2) 2.34 5.80 3.98 3.80 4.11 0.54", "O 104 (InGa3, was InGa2) 2.41 -2.63 3.05 2.83 3.19 0.54", "O 132 (InGa3) 2.41 -3.33 -3.97 -3.84 -4.05 0.70", "O 150 (Ga3Zn) 2.42 -1.49 -2.25 2.17 -2.36 0.96", "O 75 (Ga3) 2.43 3.93 -2.84 -2.68 -2.94 0.87", "Ga 51 (4 O) 2.47 9.4 -14.7 -14.8 -15.1 0.23", "O 97 (InGa2Zn) 2.54 -2.70 -2.72 -2.65 -2.75 0.28", "O 106 (In3Ga) 2.66 2.40 2.06 1.97 2.16 0.48", "Ga 54 (4 O) 3.11 -24.1 -25.1 -25.2 -26.2 0.37", "O 86 (Ga3Zn) 3.20 1.16 1.17 1.12 1.16 0.83", "O 94 (InGaZn) 3.23 3.92 4.08 3.79 4.22 0.93", "Ga 41 (5 O, was 4 O) 3.27 19.3 14.5 15.0 15.1 0.48", "Ga 17 (6 O) 3.30 -11.0 -12.3 -12.3 -12.7 0.86", "Zn 70 (5 O) 3.35 -8.8 -14.1 -14.4 -14.3 0.93", "O 112 (Ga3) 3.42 3.73 3.43 3.32 3.50 0.62", "In 3 (6 O) 3.42 250 236 234 246 0.73", "O 111 (InGa2) 3.55 5.38 5.48 5.13 5.69 0.55", "Zn 61 (4 O) 3.71 -22.4 -24.0 -24.3 -25.0 0.51", "In 6 (5 O) 3.77 -137 -134 -133 -140 0.79", "Ga 31 (5 O) 3.84 16.7 16.9 17.1 17.5 0.87", "Ga 42 (5 O) 3.90 11.1 5.8 5.9 6.1 0.88"]}, "run_times": ["r²SCAN ground state, with core levels and field gradients, in VASP, 2 runs (174 to 175 atoms): 881 to 1,042 s each on 16 vCPUs (AMD EPYC).", "LAK ground state, with core levels and field gradients, in VASP (175 atoms): 995 s on 16 vCPUs (AMD EPYC).", "HSE06 ground state, with core levels and field gradients, in VASP (175 atoms): 3,547 s on 16 vCPUs (Intel Xeon)."]}